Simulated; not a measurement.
{"formula": "CuAlSe2", "space_group": "I-42d", "property": "point defect", "of": {"defect": "Si on Al's site"}, "method": {"name": "DD-RSH-CAM supercell at one k-point, with the atoms held where r²SCAN left them after a search in PBEsol, and corrected for its size", "program": "VASP 6.6.1, with our DFT code for the band gap and the permittivities, and pydefect 0.10.1 for the correction", "known_error": "Seventeen donors' levels were 0.19 eV from measured ones on average, but the six deeper than 0.1 eV were 0.4 off and the worst 1.7."}, "notes": ["Charges from +1 to −3 were calculated, in a supercell of 48 atoms whose images lie 10.4 Å apart. There, at one k-point, VASP relaxed 16 defect structures with PBEsol, and then, with r²SCAN, the best at each charge that the defect held. A relaxation stops, often at its first step in the second functional, once it is predicted to gain under 4 meV more in the first or 8 meV in the second, and that gain is counted. One that runs out of steps may have up to 50 meV left. The size correction (after Kumagai and Oba) uses a static permittivity of 8.8 to 9.0 by axis.", "Only the nearest neighbours are listed, so longer bonds may be left out.", "The remaining notes are on the crystal's structure and ground state.", "r²SCAN puts Cu's and Ag's filled d levels too high, so such a compound's gap is typically 0.6 to 1.1 eV too narrow, and can close."], "values": {"host_band_gap_eV": 3.04, "stable_charges": [1, -1], "further_charges_may_be_stable": true, "transition_levels": [{"charges": "+1/-1", "above_valence_band_eV": 2.34, "below_conduction_band_eV": 0.7}]}, "structure": {"cell": {"a": 5.595, "c": 11.046}, "sites": [["Cu", "4a", 0, 0, 0], ["Al", "4b", 0, 0, 0.5], ["Se", "8d", 0.2526, 0.25, 0.125]], "relaxed_in": "r²SCAN", "starting_structure": "a measured one from the Crystallography Open Database"}, "ground_state": {"method": "r²SCAN", "program": "our DFT code", "energy_above_hull_meV_per_atom": 0, "magnetic_order": "none"}, "notes_on_the_results": {"notes": ["VASP then ran DD-RSH-CAM on five of the defect's structures and on the perfect cell, with the atoms held. Those are the states that were stable in r²SCAN or might become so, and the hybrid hasn't tested any other charge. The valence-band top is the perfect cell's highest level, moved by r²SCAN's step from its k-point to the true top, and the gap of 3.0 eV is DD-RSH-CAM's by our DFT code. DD-RSH-CAM's share of exact exchange falls from 100% at short range to 14% at long range, which is the inverse of the crystal's electronic permittivity, and is half way between at 0.4 Å. In our tests DD-RSH-CAM gives Cu₂O its measured gap, but makes those of CuCl, CuBr and CuI 0.5 to 0.8 eV too wide.", "As the Fermi level rises through the gap, the defect's charge goes from +1 to −1. (+1/−1) lies 2.34 eV above the valence-band top and 0.70 eV below the conduction-band bottom. It takes more than one electron at once, but there the charge 0 lies 0.03 eV higher, so near that a negative U isn't shown.", "Counting from the valence-band top, the study from r²SCAN's energies, in HSE06's gap of 2.3 eV, has (+1/−1) at 1.77 eV. That puts (+1/−1) 0.51 eV below HSE06's conduction-band bottom.", "At a charge of +1, it has 4 Se at 2.33 Å, where Al had 4 Se at 2.40 Å. At a charge of −1, it has 3 Se at 2.45 to 2.51 Å, 2 Cu at 2.60 to 2.64 Å and 1 Al at 2.86 Å, where Al had 4 Se at 2.40 Å, and lies 1.7 Å off the site."]}, "run_times": {"this_property": ["Our DFT code, r²SCAN DFPT permittivity and Born charges with their ground state (8 atoms, 5×5×5 k-mesh, 6×6×6 k-mesh for the field's response in a reduced basis): 66 s on 16 vCPUs (AMD EPYC).", "Our DFT code, RPA@r²SCAN dielectric matrix at one q-point with its ground state (8 atoms, 4 k-points, 721 empty bands, 150 eV screening cutoff): 11 s on 16 vCPUs (AMD EPYC).", "Our DFT code, DD-RSH-CAM single point (8 atoms, 75 k-points): 20 s on 16 vCPUs (AMD EPYC).", "Our DFT code, DD-RSH-CAM's screened stand-in single point with band energies (8 atoms, 75 k-points, bands at 1 k-point): 27 s on 16 vCPUs (AMD EPYC).", "Our DFT code, r²SCAN single point (8 atoms, 75 k-points): 9 s on 4 vCPUs (Intel Xeon).", "Our DFT code, HSE06 single point with band energies (8 atoms, 75 k-points, bands at 1 k-point): 74 s on 16 vCPUs (Intel Xeon).", "Our DFT code, r²SCAN single point with band energies (8 atoms, 147 k-points, bands at 4 k-points): 14 s on 4 vCPUs (Intel Xeon).", "Our DFT code, r²SCAN DFPT Γ-point phonons, permittivity and Born charges with their ground state (8 atoms, 5×5×5 k-mesh, 6×6×6 k-mesh for the field's response in a reduced basis): 4.8 min on 16 vCPUs (Intel Xeon).", "pydefect, finite-size charge corrections, 28 runs: 2 to 3 s each on 4 vCPUs (AMD EPYC), summing to 73 s.", "Its runs, timed or not, include those on the perfect crystal, and the semilocal search for the defect's structures."]}}